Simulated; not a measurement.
{"formula": "NdTeCl", "space_group": "P4/nmm", "property": "electric field gradients and quadrupole couplings", "method": {"name": "r²SCAN+rVV10", "program": "our DFT code", "known_error": "In our tests on 74 crystals, 83 quadrupole couplings of various elements lay typically 10% from the measured ones, and within 25% four times in five, though small ones can be far off."}, "notes": ["The gradients are for atoms at rest. Vzz is the tensor's principal value of largest size. A coupling is the size of eQVzz/h, for the isotope's tabulated quadrupole moment Q (Stone, IAEA, INDC(NDS)-0833, 2021).", "Spin–orbit coupling is left out, which can move the gradients at and beside Te. In our tests it moved some heavy elements' by next to nothing, and Bi's in Bi₂Se₃ by over half.", "Any hyperfine field from the 4f moments of Nd is left out.", "The remaining notes are on the crystal's structure and ground state.", "Nd is calculated as trivalent, with its 4f electrons held in the core, so their moment and levels are left out. Its PAW file is pslibrary's, regenerated with an added f projector that was set by agreement with VASP.", "With spin–orbit coupling a gap in r²SCAN+rVV10 is usually too narrow, so it needn't be nearer the real one than the gap without.", "The ground state's values with spin–orbit coupling are our DFT code's without it, plus the changes that VASP finds in r²SCAN, since our DFT code can't add it with our PAW files that hold 4f electrons in the core."], "caution": "The crystal's structure or ground state is in some doubt; see the notes after the results.", "values": {"sites": {"Nd": {"Vzz_1e21_V_per_m2": null}, "Te": {"Vzz_1e21_V_per_m2": -9.18, "asymmetry": 0.0}, "Cl": {"Vzz_1e21_V_per_m2": 5.14, "asymmetry": 0.0, "Vzz_axis": "along c", "isotope": "35Cl", "quadrupole_coupling_size_MHz": 10.1, "highest_NQR_line_MHz": 5.07}}}, "structure": {"origin_choice": 2, "cell": {"a": 4.453, "c": 8.188}, "sites": [["Nd", "2c", 0.25, 0.25, 0.2393], ["Te", "2c", 0.25, 0.25, 0.6357], ["Cl", "2a", 0.75, 0.25, 0]], "relaxed_in": "r²SCAN+rVV10", "starting_structure": "a calculated one from the Materials Project"}, "ground_state": {"method": "r²SCAN+rVV10", "program": "our DFT code", "energy_above_hull_meV_per_atom": 0, "magnetic_order_without_4f_moments": "none"}, "notes_on_the_results": {"notes": ["In 10²¹ V/m², Vzz comes out as −2.6 (asymmetry 0.00) at Nd. That isn't given as a value, since the 4f electrons are frozen as a round shell, which leaves out their own gradient.", "By Löwdin's projections, Cl's p orbital along the axis of Vzz holds 1.77 electrons, and the two across it 1.83 each on average. These counts move charge from anions to cations, so they compare only between sites with like neighbours, and to about 0.03 electron. In our tests an imbalance of under 0.2 electron followed the gradient poorly.", "The remaining notes are on the crystal's structure and ground state.", "The ground state's band edges weren't searched for again with spin–orbit coupling, so its gap with that may be too wide.", "At its size, the gap in r²SCAN+rVV10 is typically 20 to 40% too narrow, by our tests, and can be under half the real one."]}, "run_times": {"this_property": ["Our DFT code, r²SCAN+rVV10 single point with electric field gradients (6 atoms, 216 k-points): 11 s on 4 vCPUs (AMD EPYC).", "Our DFT code, r²SCAN+rVV10 single point (6 atoms, 216 k-points): 10 s on 4 vCPUs (AMD EPYC).", "Together these used 84 vCPU-seconds."]}}